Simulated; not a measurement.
{"formula": "Fr2CrI6", "space_group": "Fm-3m", "property": "band gap", "method": {"name": "HSE06, without phonons or spin–orbit coupling", "program": "dft", "known_error": "In our tests HSE06 left no gap in two magnets that are measured to have one of about 1 eV or more."}, "notes": ["The calculation keeps the crystal's symmetry, so it could miss a gap that needs orbitals or charges to order, or atoms to pair.", "The remaining notes are on the crystal's structure and ground state.", "Nearly all the compounds of Fr from which the hull is built are copies of like elements' compounds, so a missing competing phase is likelier than usual.", "r²SCAN+U+rVV10 can choose the wrong magnetic order, or give one to a crystal that really has none."], "caution": "The crystal's structure or ground state is in some doubt; see the notes after the results.", "values": {"band_gap_eV": 0.0, "sizes_of_the_largest_moments_within_atomic_spheres_μB": {"Cr": 3.19}}, "structure": {"cell": {"a": 11.41}, "sites": [["Fr", "8c", 0.25, 0.25, 0.25], ["Cr", "4a", 0, 0, 0], ["I", "24e", 0.2408, 0, 0]], "relaxed_in": "r²SCAN+U+rVV10 (U = 1 eV on Cr)", "starting_structure": "a guess, made by putting other elements into a structure that a learned potential had relaxed, and scaling its cell"}, "ground_state": {"method": "r²SCAN+U+rVV10", "program": "dft", "energy_above_hull_meV_per_atom": 46, "band_gap_eV": 0.0, "band_gap_with_spin_orbit_eV": 0.0, "magnetic_order": "antiferromagnetic"}, "notes_on_the_results": {"notes": ["The remaining notes are on the crystal's structure and ground state.", "The crystal comes out as a metal with its U, which suits insulators: a U favours moments, and an order of charges or orbitals that would open a gap can be missed."]}, "run_times": {"this_property": ["HSE06 single point with band energies, 2 runs (18 atoms, 4 k-points, bands at 3 k-points, spin-polarised): 45 to 46 s each on 32 vCPUs (Intel Xeon).", "PBEsol+U single point, 6 runs (18 atoms, 4 k-points, spin-polarised): 34 to 49 s each on 4 vCPUs (Intel Xeon), summing to 4.4 min.", "PBEsol+U search for the lowest filling of the orbitals (18 atoms, 4 k-points, spin-polarised, light settings): 29 s on 4 vCPUs (Intel Xeon).", "Together these used 68 vCPU-minutes."]}}